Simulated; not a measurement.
{"formula": "Li2MgTi9O20", "space_group": "Pm", "property": "Bader charges", "method": {"name": "r²SCAN, with Bader's analysis of the density", "program": "our DFT code", "known_error": "In our tests on over 100 crystals, our DFT code's and VASP's mean charges of an element differed by 0.01 e in the median, and by about 0.3 e at most, in perchlorates, where our DFT code's match a calculation with all the electrons."}, "notes": ["Sites are numbered by element in the order of the structure's list, and are given only where an element's atoms differ by 0.05 e or more.", "A Bader charge is not an oxidation state: in a salt it's usually smaller, and in an alloy it also counts how the atoms share the space.", "Our own script averages the atoms' charges, and gives any maximum of the density on a bond between two like atoms of a non-metal or metalloid to those atoms.", "The remaining notes are on the crystal's structure and ground state.", "In a wide-gap oxide of Ti, V, Nb, Ta, Mo or W, the gap in r²SCAN is typically 0 to 15% below the measured edge of absorption, by our tests."], "structure": {"cell": {"a": 5.186, "b": 9.951, "c": 7.407, "beta": 109.87}, "sites": [["Li", "1a", 0, 0, 0], ["Li", "1b", 0.0578, 0.5, 0.3093], ["Mg", "1a", 0.4765, 0, 0.4971], ["Ti", "1b", 0.5732, 0.5, 0.8024], ["Ti", "2c", 0.0816, 0.3109, 0.975], ["Ti", "2c", 0.4847, 0.1789, 0.8335], ["Ti", "2c", 0.5793, 0.3153, 0.4627], ["Ti", "2c", 0.9762, 0.1822, 0.3333], ["O", "1a", 0.093, 0, 0.295], ["O", "1a", 0.5982, 0, 0.7944], ["O", "1b", 0.458, 0.5, 0.5311], ["O", "1b", 0.9257, 0.5, 0.9943], ["O", "2c", 0.2098, 0.1417, 0.923], ["O", "2c", 0.2554, 0.3154, 0.2411], ["O", "2c", 0.3069, 0.1883, 0.5577], ["O", "2c", 0.3509, 0.3716, 0.8744], ["O", "2c", 0.7056, 0.1361, 0.425], ["O", "2c", 0.7427, 0.3165, 0.7464], ["O", "2c", 0.8059, 0.1987, 0.0588], ["O", "2c", 0.8486, 0.3627, 0.3818]], "relaxed_in": "r²SCAN", "starting_structure": "a calculated one from the Materials Project"}, "values": {"mean_charges_e": {"Li": 0.91, "Mg": 1.77, "Ti": 2.34, "O": -1.23}, "charges_of_unlike_sites_e": {"O1": -1.35, "O2": -1.32, "O3": -1.26, "O4": -1.25, "O5": -1.14, "O6": -1.23, "O7": -1.3, "O8": -1.19, "O9": -1.22, "O10": -1.27, "O11": -1.24, "O12": -1.13}, "mean_basin_volumes_Å3": {"Li": 3.0, "Mg": 4.7, "Ti": 7.0, "O": 14.3}}, "ground_state": {"method": "r²SCAN", "program": "our DFT code", "energy_above_hull_meV_per_atom": 1, "magnetic_order": "none"}, "run_times": {"this_property": ["Our DFT code, r²SCAN single point with Bader charges (32 atoms, 120 k-points): 43 s on 16 vCPUs (Intel Xeon)."]}}